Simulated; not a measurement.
{"formula": "Cu8Al2Ge", "space_group": "C2/m", "property": "Bader charges", "method": {"name": "r²SCAN, with Bader's analysis of the density", "program": "our DFT code", "known_error": "In our tests on over 100 crystals, our DFT code's and VASP's mean charges of an element differed by 0.01 e in the median, and by about 0.3 e at most, in perchlorates, where our DFT code's match a calculation with all the electrons."}, "notes": ["Sites are numbered by element in the order of the structure's list, and are given only where an element's atoms differ by 0.05 e or more.", "A Bader charge is not an oxidation state: in a salt it's usually smaller, and in an alloy it also counts how the atoms share the space.", "Our own script averages the atoms' charges, and gives any maximum of the density on a bond between two like atoms of a non-metal or metalloid to those atoms.", "Electrons between the atoms, as in an electride, count as an atom's unless the density has a maximum there."], "structure": {"cell": {"a": 12.995, "b": 3.723, "c": 5.829, "beta": 106.96}, "sites": [["Cu", "4i", 0.0921, 0, 0.4496], ["Cu", "4i", 0.1793, 0, 0.9085], ["Cu", "4i", 0.3585, 0, 0.8138], ["Cu", "4i", 0.4587, 0, 0.2752], ["Al", "4i", 0.2798, 0, 0.3538], ["Ge", "2a", 0, 0, 0]], "relaxed_in": "r²SCAN", "starting_structure": "a calculated one from the Alexandria database"}, "values": {"mean_charges_e": {"Cu": -0.37, "Al": 1.53, "Ge": -0.12}, "charges_of_unlike_sites_e": {"Cu1": -0.44, "Cu2": -0.4, "Cu3": -0.48, "Cu4": -0.16}, "mean_basin_volumes_Å3": {"Cu": 13.1, "Al": 7.6, "Ge": 14.8}}, "ground_state": {"method": "r²SCAN", "program": "our DFT code", "energy_above_hull_meV_per_atom": 42, "magnetic_order": "none"}, "run_times": {"this_property": ["Our DFT code, r²SCAN single point with Bader charges (11 atoms, 768 k-points): 17 s on 16 vCPUs (AMD EPYC)."]}}